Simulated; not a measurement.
{"series": "Ions by the loss of H from GeHₙ(GeH3), in the gas", "what_changes": "the number of H ligands, n", "about": "These values are gathered from the members' own records, and the series may have further members that aren't given here. A pair of members is compared in the methods that have both. The methods disagree on it if two put it in opposite orders, each by more than any stated margin, and it's otherwise too close to tell if one is within that margin. Signs are counted likewise. A percentage is null where the mean size is within the margin. Agreement between methods doesn't show that they're right.", "quantities": [{"quantity": "the threshold at 0 K of dissociative attachment, with the electron on what is lost, in eV", "methods_and_checks": ["A threshold is the least energy that an electron has to bring for the parts at rest, with no barrier or resonance calculated, and a negative one means that the step gives out energy. Single points in PySCF, in a triple-zeta basis with diffuse functions (quadruple zeta for CCSD(T)), on ωB97X-D3(BJ) structures, with a shared spin–orbit shift and, unless the value is vertical, zero-point energy. A member may never have been made. Each ion has the lowest form that any start reached. Other isomers weren't searched for, and may lie lower. Thresholds of attachment aren't checked against measurements."], "members": [{"member": "e⁻ + GeH(GeH3) → Ge(GeH3) + H⁻", "ωB97M-V": 2.11, "PBE0-D3(BJ)": 2.2, "r²SCAN-D4": 2.14, "B2GP-PLYP-D3(BJ)": 2.3, "CCSD(T)": 2.18}, {"member": "e⁻ + GeH2(GeH3) → GeH(GeH3) + H⁻", "ωB97M-V": 1.66, "PBE0-D3(BJ)": 1.91, "r²SCAN-D4": 1.97, "B2GP-PLYP-D3(BJ)": 1.95, "CCSD(T)": 1.78}, {"member": "e⁻ + Ge2H6 → GeH2(GeH3) + H⁻", "ωB97M-V": 2.7, "PBE0-D3(BJ)": 2.77, "r²SCAN-D4": 2.69, "B2GP-PLYP-D3(BJ)": 2.91, "CCSD(T)": 2.79}], "agreement": {"margin": 0.05, "all methods": {"on_each_member's_sign": {"agree": 3, "disagree": 0}, "on_each_pair's_order": {"agree": 3, "disagree": 0}}, "PBE0-D3(BJ) against ωB97M-V": {"on_each_member's_sign": {"agree": 3, "disagree": 0}, "on_each_pair's_order": {"agree": 3, "disagree": 0}, "mean_difference": 0.137, "mean_absolute_difference_as_percent_of_the_mean_size": 6.3, "mean_absolute_difference_in_changes_between_members_as_percent_of_their_mean_size": 17.3}, "r²SCAN-D4 against ωB97M-V": {"on_each_member's_sign": {"agree": 3, "disagree": 0}, "on_each_pair's_order": {"agree": 3, "disagree": 0}, "mean_difference": 0.11, "mean_absolute_difference_as_percent_of_the_mean_size": 5.4, "mean_absolute_difference_in_changes_between_members_as_percent_of_their_mean_size": 30.8}, "B2GP-PLYP-D3(BJ) against ωB97M-V": {"on_each_member's_sign": {"agree": 3, "disagree": 0}, "on_each_pair's_order": {"agree": 3, "disagree": 0}, "mean_difference": 0.23, "mean_absolute_difference_as_percent_of_the_mean_size": 10.7, "mean_absolute_difference_in_changes_between_members_as_percent_of_their_mean_size": 9.6}, "CCSD(T) against ωB97M-V": {"on_each_member's_sign": {"agree": 3, "disagree": 0}, "on_each_pair's_order": {"agree": 3, "disagree": 0}, "mean_difference": 0.0933, "mean_absolute_difference_as_percent_of_the_mean_size": 4.3, "mean_absolute_difference_in_changes_between_members_as_percent_of_their_mean_size": 4.8}}}, {"quantity": "the threshold at 0 K of dissociative ionisation, in eV", "methods_and_checks": ["A threshold is the least energy that an electron has to bring for the parts at rest, with no barrier or resonance calculated, and a negative one means that the step gives out energy. Single points in PySCF, in a triple-zeta basis with diffuse functions (quadruple zeta for CCSD(T)), on ωB97X-D3(BJ) structures, with a shared spin–orbit shift and, unless the value is vertical, zero-point energy. A member may never have been made. Each ion has the lowest form that any start reached. Other isomers weren't searched for, and may lie lower. The check that follows covers only the members that are marked as within it. On 16 measured thresholds of dissociative ionisation (of halomethanes, three hydrides and three carbonyls), ωB97M-V is off by a mean of 0.25 eV (2.1%), which passes the limit of 3% that was set beforehand, as do its trends."], "members": [{"member": "e⁻ + GeH2(GeH3) → GeH(GeH3)⁺ + H + 2 e⁻", "ωB97M-V": 10.58, "PBE0-D3(BJ)": 10.61, "r²SCAN-D4": 10.78, "B2GP-PLYP-D3(BJ)": 10.58, "CCSD(T)": 10.77}, {"member": "e⁻ + Ge2H6 → GeH2(GeH3)⁺ + H + 2 e⁻", "ωB97M-V": 10.82, "PBE0-D3(BJ)": 10.82, "r²SCAN-D4": 10.97, "B2GP-PLYP-D3(BJ)": 10.79, "CCSD(T)": 10.97}], "agreement": {"margin": 0.05, "all methods": {"on_each_member's_sign": {"agree": 2, "disagree": 0}, "on_each_pair's_order": {"agree": 1, "disagree": 0}}, "PBE0-D3(BJ) against ωB97M-V": {"on_each_member's_sign": {"agree": 2, "disagree": 0}, "on_each_pair's_order": {"agree": 1, "disagree": 0}, "mean_difference": 0.015, "mean_absolute_difference_as_percent_of_the_mean_size": 0.1, "mean_absolute_difference_in_changes_between_members_as_percent_of_their_mean_size": 12.5}, "r²SCAN-D4 against ωB97M-V": {"on_each_member's_sign": {"agree": 2, "disagree": 0}, "on_each_pair's_order": {"agree": 1, "disagree": 0}, "mean_difference": 0.175, "mean_absolute_difference_as_percent_of_the_mean_size": 1.6, "mean_absolute_difference_in_changes_between_members_as_percent_of_their_mean_size": 20.8}, "B2GP-PLYP-D3(BJ) against ωB97M-V": {"on_each_member's_sign": {"agree": 2, "disagree": 0}, "on_each_pair's_order": {"agree": 1, "disagree": 0}, "mean_difference": -0.015, "mean_absolute_difference_as_percent_of_the_mean_size": 0.1, "mean_absolute_difference_in_changes_between_members_as_percent_of_their_mean_size": 12.5}, "CCSD(T) against ωB97M-V": {"on_each_member's_sign": {"agree": 2, "disagree": 0}, "on_each_pair's_order": {"agree": 1, "disagree": 0}, "mean_difference": 0.17, "mean_absolute_difference_as_percent_of_the_mean_size": 1.6, "mean_absolute_difference_in_changes_between_members_as_percent_of_their_mean_size": 16.7}}}, {"quantity": "the threshold at 0 K of dissociative attachment, with the electron on what remains, in eV", "methods_and_checks": ["A threshold is the least energy that an electron has to bring for the parts at rest, with no barrier or resonance calculated, and a negative one means that the step gives out energy. Single points in PySCF, in a triple-zeta basis with diffuse functions (quadruple zeta for CCSD(T)), on ωB97X-D3(BJ) structures, with a shared spin–orbit shift and, unless the value is vertical, zero-point energy. A member may never have been made. Each ion has the lowest form that any start reached. Other isomers weren't searched for, and may lie lower. Thresholds of attachment aren't checked against measurements."], "members": [{"member": "e⁻ + GeH2(GeH3) → GeH(GeH3)⁻ + H", "ωB97M-V": 0.88, "PBE0-D3(BJ)": 0.83, "r²SCAN-D4": 0.84, "B2GP-PLYP-D3(BJ)": 0.9, "CCSD(T)": 0.9}, {"member": "e⁻ + Ge2H6 → GeH2(GeH3)⁻ + H", "ωB97M-V": 1.36, "PBE0-D3(BJ)": 1.33, "r²SCAN-D4": 1.33, "B2GP-PLYP-D3(BJ)": 1.43, "CCSD(T)": 1.43}], "agreement": {"margin": 0.05, "all methods": {"on_each_member's_sign": {"agree": 2, "disagree": 0}, "on_each_pair's_order": {"agree": 1, "disagree": 0}}, "PBE0-D3(BJ) against ωB97M-V": {"on_each_member's_sign": {"agree": 2, "disagree": 0}, "on_each_pair's_order": {"agree": 1, "disagree": 0}, "mean_difference": -0.04, "mean_absolute_difference_as_percent_of_the_mean_size": 3.6, "mean_absolute_difference_in_changes_between_members_as_percent_of_their_mean_size": 4.2}, "r²SCAN-D4 against ωB97M-V": {"on_each_member's_sign": {"agree": 2, "disagree": 0}, "on_each_pair's_order": {"agree": 1, "disagree": 0}, "mean_difference": -0.035, "mean_absolute_difference_as_percent_of_the_mean_size": 3.1, "mean_absolute_difference_in_changes_between_members_as_percent_of_their_mean_size": 2.1}, "B2GP-PLYP-D3(BJ) against ωB97M-V": {"on_each_member's_sign": {"agree": 2, "disagree": 0}, "on_each_pair's_order": {"agree": 1, "disagree": 0}, "mean_difference": 0.045, "mean_absolute_difference_as_percent_of_the_mean_size": 4.0, "mean_absolute_difference_in_changes_between_members_as_percent_of_their_mean_size": 10.4}, "CCSD(T) against ωB97M-V": {"on_each_member's_sign": {"agree": 2, "disagree": 0}, "on_each_pair's_order": {"agree": 1, "disagree": 0}, "mean_difference": 0.045, "mean_absolute_difference_as_percent_of_the_mean_size": 4.0, "mean_absolute_difference_in_changes_between_members_as_percent_of_their_mean_size": 10.4}}}]}